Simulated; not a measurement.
{"material": "amorphous MgO on InAlAs₂", "family": "amorphous insulators on silicon, germanium and other cubic channels", "design": {"channel": "InAlAs2", "host": "Mg", "guest": null, "share": 0.4, "nitrogen": 0}, "what": "one periodic stack of amorphous MgO and InAlAs₂(001), with two interfaces", "formula": "Al24In24Mg91As40O103", "method": "A stack is periodic, with two abrupt interfaces on InAlAs₂(001), and has no native oxide, interlayer, hydrogen or fixed charge. Both of the channel's faces end in Al and In. The insulator has just enough extra anions to take the electrons of the faces' cut bonds. The channel is an unstrained, ordered cell of eight atoms, and not a random alloy. The insulator was melted and quenched between the faces by the learned potential PET-MAD, with every mass set to 25 u, under restraints that keep the channel whole, its back bonds free of anions, the anions apart and the film unpolarised. Then r²SCAN relaxed it for up to about eight steps at one k-point, with the channel's inner planes held, and lined up the two sides by the potentials at their atoms. The insulator's edges are medians over 6 cells of the glass alone, which PET-MAD quenched and r²SCAN relaxed. They are from PBE0 with 1/ε∞ of exact exchange, in one snapshot of PET-MAD's zero-point and 300 K vibrations. The channel's edges are HSE06's at r²SCAN's lattice, with the valence edge raised as spin–orbit coupling raises r²SCAN's. The code is our DFT code, but for the channel's lattice and spin–orbit shift and the glass's ε∞, which are VASP's.", "check_against_measurements": {"summary": "This method failed its check, against internal photoemission from one group on 12 channels and photoemission from seven groups on silicon. Between channels, a change in the insulator's conduction edge over the channel's valence edge was 0.68 eV off (root mean square), where 0.5 was allowed and predicting no change gives 0.70. A change of insulator was 0.69 eV off for electrons, against 0.64, and 0.87 for holes, against 0.92. Without silica, both were about twice as far off as predicting no change. Against internal photoemission, the conduction edges of insulators other than silica lay 0.5 eV too low on silicon, on average, and 0.5 eV too high on germanium. Barriers for holes were 0.7 eV too high on average, and Al₂O₃'s and HfO₂'s on silicon 0.9 to 2.3 eV too high. Nine of the alloy channels weren't compared, SiGe among them. The channel's gap, which the barrier for electrons subtracts, is unchecked, as are the density, the permittivity and the bonds.", "properties": {}}, "caveats": ["The potential feels no long-range field, and it sets where the ions near the interface end up, and so the interface's dipole. Melting eight pairs again in r²SCAN moved their mean barriers by up to 0.7 eV, and the standard errors leave that out.", "A stack has a gap if r²SCAN gives it over 0.3 eV at its one k-point. The others are averaged in, and the mean is unsound if they are the majority.", "By our own rule, a cell is partly crystallised if its cations' strongest Bragg peak is over half a perfect crystal's. Glassy ones have 0.15 to 0.4 of it, and some lie between.", "The hybrid's gaps of these glasses can miss those of real films by about 2 eV either way. Silica's is 9.9 eV against a measured 8.9 (Afanas'ev and Stesmans, 2000)."], "this_stack": {"electron_barrier_ev": 1.249, "hole_barrier_ev": 3.05, "r2scan_gap_at_one_k_point_ev": 1.634}, "mean_of_all_stacks": {"electron_barrier_ev": 1.332, "hole_barrier_ev": 2.968, "percent_with_a_gap": 100.0}, "partly_crystallised": false, "strongest_bragg_peak_of_the_cations": 0.141, "mean_atom_of_the_channel_faces": {"bonds_to_insulator_anions": 2.062, "bonds_to_insulator_cations": 0.562, "bonds_along_the_face": 0.0, "share_with_under_four_bonds": 0.0}, "largest_force_left_ev_angstrom": 0.091, "quench_ps": 14.7, "structure_from_learned_potential": {"lattice_angstrom": [[11.771, 0.0, 0.0], [0.0, 11.771, 0.0], [0.0, 0.0, 33.075]], "sites_fractional": [["Al", 0.0016, 0.0087, 0.4446], ["In", 0.2962, 0.2591, 0.4513], ["Al", 0.0275, 0.4834, 0.4464], ["In", 0.21, 0.7232, 0.4489], ["Al", 0.5363, 0.0095, 0.4463], ["In", 0.721, 0.2464, 0.4447], ["Al", 0.4899, 0.5, 0.4488], ["In", 0.7991, 0.7938, 0.4475], ["As", 0.1342, 0.3595, 0.4009], ["As", 0.4009, 0.1212, 0.4009], ["As", 0.1132, 0.8758, 0.4013], ["As", 0.3838, 0.6375, 0.405], ["As", 0.6072, 0.3851, 0.4001], ["As", 0.8843, 0.1402, 0.4022], ["As", 0.6345, 0.8748, 0.4005], ["As", 0.9002, 0.6246, 0.4069], ["Al", 0.0042, 0.2544, 0.3563], ["In", 0.255, 0.0024, 0.3571], ["Al", 0.0004, 0.7493, 0.3565], ["In", 0.255, 0.5036, 0.3577], ["Al", 0.5022, 0.2523, 0.3551], ["In", 0.7575, 0.0084, 0.3557], ["Al", 0.5042, 0.7543, 0.3577], ["In", 0.7564, 0.5074, 0.3585], ["As", 0.1142, 0.125, 0.3114], ["As", 0.3858, 0.375, 0.3114], ["As", 0.1142, 0.625, 0.3114], ["As", 0.3858, 0.875, 0.3114], ["As", 0.6142, 0.125, 0.3114], ["As", 0.8858, 0.375, 0.3114], ["As", 0.6142, 0.625, 0.3114], ["As", 0.8858, 0.875, 0.3114], ["Al", 0.0, 0.0, 0.2669], ["In", 0.25, 0.25, 0.2669], ["Al", 0.0, 0.5, 0.2669], ["In", 0.25, 0.75, 0.2669], ["Al", 0.5, 0.0, 0.2669], ["In", 0.75, 0.25, 0.2669], ["Al", 0.5, 0.5, 0.2669], ["In", 0.75, 0.75, 0.2669], ["As", 0.1142, 0.375, 0.2224], ["As", 0.3858, 0.125, 0.2224], ["As", 0.1142, 0.875, 0.2224], ["As", 0.3858, 0.625, 0.2224], ["As", 0.6142, 0.375, 0.2224], ["As", 0.8858, 0.125, 0.2224], ["As", 0.6142, 0.875, 0.2224], ["As", 0.8858, 0.625, 0.2224], ["Al", 0.0, 0.25, 0.1779], ["In", 0.25, 0.0, 0.1779], ["Al", 0.0, 0.75, 0.1779], ["In", 0.25, 0.5, 0.1779], ["Al", 0.5, 0.25, 0.1779], ["In", 0.75, 0.0, 0.1779], ["Al", 0.5, 0.75, 0.1779], ["In", 0.75, 0.5, 0.1779], ["As", 0.1142, 0.125, 0.1335], ["As", 0.3858, 0.375, 0.1335], ["As", 0.1142, 0.625, 0.1335], ["As", 0.3858, 0.875, 0.1335], ["As", 0.6142, 0.125, 0.1335], ["As", 0.8858, 0.375, 0.1335], ["As", 0.6142, 0.625, 0.1335], ["As", 0.8858, 0.875, 0.1335], ["Al", 0.9998, 0.0011, 0.0885], ["In", 0.2504, 0.2545, 0.0869], ["Al", 0.9973, 0.4999, 0.0894], ["In", 0.2446, 0.7569, 0.0908], ["Al", 0.5024, 0.0003, 0.0863], ["In", 0.7599, 0.2398, 0.0885], ["Al", 0.4926, 0.5024, 0.0917], ["In", 0.7418, 0.7607, 0.0897], ["As", 0.103, 0.3738, 0.0436], ["As", 0.397, 0.1344, 0.0401], ["As", 0.1131, 0.875, 0.0421], ["As", 0.3712, 0.6233, 0.0477], ["As", 0.6106, 0.3729, 0.053], ["As", 0.9069, 0.131, 0.0403], ["As", 0.6209, 0.8805, 0.0371], ["As", 0.8812, 0.6348, 0.0476], ["Al", 0.0283, 0.2598, 0.9811], ["In", 0.2461, 0.0163, 0.0021], ["Al", 0.9922, 0.7443, 0.9978], ["In", 0.1993, 0.5382, 0.0049], ["Al", 0.5236, 0.2721, 0.996], ["In", 0.8028, 0.9827, 0.9958], ["Al", 0.497, 0.73, 0.0033], ["In", 0.7144, 0.528, 0.0143], ["O", 0.2793, 0.5346, 0.9471], ["Mg", 0.4515, 0.5156, 0.9603], ["O", 0.2723, 0.7053, 0.7708], ["Mg", 0.5834, 0.326, 0.6776], ["O", 0.8011, 0.0391, 0.82], ["O", 0.0577, 0.8264, 0.821], ["O", 0.7321, 0.7644, 0.506], ["Mg", 0.7295, 0.1286, 0.5239], ["O", 0.3773, 0.5059, 0.6179], ["Mg", 0.003, 0.516, 0.5308], ["O", 0.384, 0.4109, 0.468], ["Mg", 0.8953, 0.5085, 0.8626], ["O", 0.1655, 0.4678, 0.8078], ["O", 0.052, 0.0807, 0.796], ["O", 0.231, 0.4538, 0.7182], ["Mg", 0.1136, 0.1247, 0.9143], ["Mg", 0.8562, 0.7265, 0.6423], ["O", 0.9251, 0.8458, 0.9662], ["Mg", 0.219, 0.0754, 0.6065], ["O", 0.9993, 0.3712, 0.5677], ["Mg", 0.7754, 0.3257, 0.9515], ["Mg", 0.401, 0.2386, 0.8521], ["O", 0.7698, 0.8061, 0.6008], ["O", 0.9539, 0.0885, 0.7086], ["O", 0.5415, 0.5852, 0.7354], ["Mg", 0.1994, 0.1262, 0.8271], ["O", 0.3822, 0.1438, 0.4965], ["O", 0.5749, 0.6124, 0.9854], ["O", 0.6732, 0.8438, 0.7682], ["Mg", 0.5293, 0.5699, 0.6261], ["Mg", 0.9146, 0.2235, 0.5907], ["Mg", 0.3749, 0.4989, 0.8739], ["Mg", 0.4153, 0.7395, 0.5144], ["O", 0.8349, 0.8303, 0.8562], ["Mg", 0.261, 0.6176, 0.5802], ["Mg", 0.6386, 0.1012, 0.829], ["O", 0.5002, 0.8258, 0.5588], ["Mg", 0.5265, 0.2206, 0.5154], ["O", 0.6256, 0.1039, 0.4727], ["Mg", 0.9113, 0.5807, 0.7021], ["Mg", 0.4775, 0.9124, 0.6719], ["Mg", 0.6594, 0.5997, 0.923], ["O", 0.0632, 0.0898, 0.4832], ["O", 0.9961, 0.0026, 0.8908], ["Mg", 0.2674, 0.0385, 0.6863], ["Mg", 0.9705, 0.7379, 0.7786], ["Mg", 0.1871, 0.618, 0.7303], ["O", 0.3658, 0.9985, 0.6338], ["Mg", 0.5731, 0.8976, 0.9461], ["O", 0.5584, 0.1087, 0.7789], ["Mg", 0.8622, 0.0936, 0.9087], ["O", 0.7559, 0.4926, 0.9552], ["O", 0.8911, 0.1838, 0.5319], ["O", 0.1806, 0.1837, 0.6922], ["Mg", 0.1232, 0.3439, 0.6888], ["O", 0.4917, 0.5753, 0.9054], ["Mg", 0.4068, 0.9735, 0.8371], ["Mg", 0.9885, 0.949, 0.6139], ["O", 0.9087, 0.3923, 0.8203], ["Mg", 0.3385, 0.976, 0.5003], ["O", 0.743, 0.9943, 0.9356], ["Mg", 0.6183, 0.8919, 0.5205], ["Mg", 0.3167, 0.8642, 0.7526], ["Mg", 0.0382, 0.1447, 0.6585], ["Mg", 0.6829, 0.5671, 0.7034], ["Mg", 0.5648, 0.723, 0.7694], ["O", 0.9978, 0.8962, 0.5575], ["O", 0.7629, 0.9726, 0.54], ["O", 0.8186, 0.2254, 0.7687], ["Mg", 0.2211, 0.7993, 0.8489], ["Mg", 0.1669, 0.794, 0.6463], ["O", 0.9401, 0.3698, 0.963], ["Mg", 0.5142, 0.438, 0.7671], ["O", 0.2, 0.9934, 0.9426], ["O", 0.6404, 0.236, 0.9669], ["Mg", 0.0648, 0.8962, 0.9284], ["O", 0.5726, 0.9497, 0.844], ["Mg", 0.2685, 0.5118, 0.6621], ["Mg", 0.8087, 0.8213, 0.9166], ["O", 0.495, 0.3483, 0.5538], ["O", 0.1298, 0.9811, 0.648], ["O", 0.8336, 0.5353, 0.541], ["Mg", 0.9445, 0.9597, 0.8374], ["O", 0.8614, 0.0646, 0.6241], ["Mg", 0.8429, 0.8249, 0.5468], ["Mg", 0.0943, 0.1385, 0.7399], ["O", 0.5616, 0.5668, 0.4883], ["Mg", 0.9435, 0.0227, 0.5224], ["Mg", 0.2867, 0.3437, 0.9412], ["O", 0.1655, 0.2464, 0.9585], ["Mg", 0.0223, 0.4963, 0.6106], ["O", 0.2583, 0.6761, 0.68], ["O", 0.5734, 0.2172, 0.8668], ["O", 0.1957, 0.3066, 0.5068], ["Mg", 0.1373, 0.3075, 0.594], ["O", 0.5106, 0.7257, 0.6505], ["Mg", 0.5816, 0.5369, 0.8379], ["Mg", 0.0326, 0.2526, 0.5021], ["Mg", 0.214, 0.3565, 0.7671], ["Mg", 0.1534, 0.3853, 0.8589], ["O", 0.3073, 0.3531, 0.8827], ["O", 0.9301, 0.8819, 0.7503], ["O", 0.2724, 0.9331, 0.8068], ["O", 0.4287, 0.4977, 0.817], ["O", 0.025, 0.6134, 0.743], ["Mg", 0.1466, 0.604, 0.9125], ["Mg", 0.493, 0.5055, 0.5392], ["Mg", 0.0098, 0.4986, 0.7878], ["O", 0.6424, 0.4063, 0.8054], ["O", 0.2622, 0.0007, 0.5535], ["O", 0.5228, 0.3028, 0.732], ["O", 0.4161, 0.0326, 0.7169], ["Mg", 0.7853, 0.3924, 0.7793], ["O", 0.0608, 0.6292, 0.9731], ["O", 0.0373, 0.471, 0.8953], ["O", 0.96, 0.4028, 0.4843], ["Mg", 0.3493, 0.9879, 0.914], ["Mg", 0.4237, 0.1739, 0.7513], ["O", 0.2427, 0.782, 0.5937], ["O", 0.5982, 0.9596, 0.6331], ["O", 0.3491, 0.5891, 0.531], ["Mg", 0.0256, 0.9234, 0.7001], ["O", 0.8202, 0.4554, 0.7249], ["O", 0.2712, 0.63, 0.8678], ["O", 0.1764, 0.9434, 0.7279], ["Mg", 0.9816, 0.736, 0.8637], ["Mg", 0.7601, 0.516, 0.5949], ["O", 0.6484, 0.7717, 0.9153], ["O", 0.1016, 0.5875, 0.5701], ["Mg", 0.5683, 0.9674, 0.7464], ["O", 0.0677, 0.1559, 0.6004], ["Mg", 0.9256, 0.5329, 0.9459], ["Mg", 0.5459, 0.8, 0.868], ["O", 0.8074, 0.2594, 0.8963], ["O", 0.4853, 0.9124, 0.4827], ["O", 0.38, 0.845, 0.879], ["Mg", 0.7783, 0.8477, 0.7248], ["Mg", 0.5056, 0.095, 0.6158], ["O", 0.9945, 0.8114, 0.6552], ["O", 0.7892, 0.6992, 0.6979], ["O", 0.4881, 0.0334, 0.9384], ["Mg", 0.601, 0.793, 0.6068], ["O", 0.7344, 0.2498, 0.6884], ["Mg", 0.5987, 0.1399, 0.9206], ["Mg", 0.8361, 0.3628, 0.5309], ["O", 0.9087, 0.9197, 0.4716], ["Mg", 0.3701, 0.7078, 0.9139], ["Mg", 0.2869, 0.5843, 0.8088], ["Mg", 0.717, 0.8935, 0.8206], ["O", 0.081, 0.2327, 0.8633], ["Mg", 0.3978, 0.3402, 0.6021], ["Mg", 0.7299, 0.9892, 0.5981], ["Mg", 0.796, 0.0982, 0.6765], ["O", 0.3219, 0.0943, 0.8678], ["O", 0.2645, 0.8165, 0.5004], ["O", 0.7775, 0.3416, 0.5961], ["Mg", 0.366, 0.8909, 0.5874], ["O", 0.6111, 0.6974, 0.8278], ["O", 0.6465, 0.4743, 0.6557], ["Mg", 0.1183, 0.93, 0.7821], ["O", 0.6959, 0.2929, 0.506], ["O", 0.3038, 0.2284, 0.7932], ["O", 0.4322, 0.7935, 0.9624], ["Mg", 0.6961, 0.6092, 0.5202], ["O", 0.6041, 0.1302, 0.5656], ["O", 0.9707, 0.16, 0.9463], ["Mg", 0.4287, 0.6844, 0.7002], ["O", 0.8839, 0.5514, 0.6398], ["O", 0.963, 0.3027, 0.6662], ["O", 0.5151, 0.2552, 0.6322], ["O", 0.8779, 0.6545, 0.9046], ["Mg", 0.6229, 0.287, 0.5866], ["O", 0.1157, 0.7651, 0.8992], ["O", 0.7202, 0.5142, 0.8716], ["Mg", 0.8981, 0.2841, 0.7202], ["Mg", 0.8086, 0.3796, 0.6561], ["Mg", 0.6633, 0.1955, 0.7418], ["Mg", 0.2562, 0.4745, 0.5005], ["Mg", 0.8561, 0.0504, 0.7606], ["Mg", 0.1589, 0.854, 0.5476], ["Mg", 0.696, 0.34, 0.8592], ["O", 0.1272, 0.5683, 0.4747], ["Mg", 0.9689, 0.239, 0.8071], ["O", 0.0519, 0.3014, 0.7536], ["Mg", 0.2688, 0.1773, 0.5361], ["O", 0.6135, 0.5837, 0.5748], ["O", 0.4268, 0.357, 0.9715], ["O", 0.9174, 0.6273, 0.8208], ["O", 0.1505, 0.4233, 0.6374], ["O", 0.2835, 0.229, 0.5907], ["Mg", 0.9713, 0.307, 0.9043], ["O", 0.7226, 0.0187, 0.7211], ["O", 0.4685, 0.823, 0.7306], ["Mg", 0.7685, 0.6745, 0.8497]]}, "structure_after_r2scan": {"lattice_angstrom": [[11.771, 0.0, 0.0], [0.0, 11.771, 0.0], [0.0, 0.0, 33.075]], "sites_fractional": [["Al", 0.9924, 0.0054, 0.4446], ["In", 0.2847, 0.2489, 0.4502], ["Al", 0.0215, 0.4793, 0.4441], ["In", 0.2053, 0.7167, 0.4465], ["Al", 0.5356, 0.0019, 0.4425], ["In", 0.7154, 0.2411, 0.4444], ["Al", 0.4749, 0.497, 0.4521], ["In", 0.7903, 0.7852, 0.4463], ["As", 0.1298, 0.3544, 0.3995], ["As", 0.3982, 0.1185, 0.3995], ["As", 0.1092, 0.8746, 0.4014], ["As", 0.3808, 0.6337, 0.4043], ["As", 0.6018, 0.3866, 0.4022], ["As", 0.8806, 0.1397, 0.4018], ["As", 0.6319, 0.8663, 0.3978], ["As", 0.8969, 0.6222, 0.4052], ["Al", 0.0008, 0.2511, 0.3557], ["In", 0.2518, 0.9993, 0.3572], ["Al", 0.9986, 0.7484, 0.3564], ["In", 0.2523, 0.4998, 0.3579], ["Al", 0.5007, 0.2524, 0.3558], ["In", 0.7557, 0.0059, 0.3559], ["Al", 0.5005, 0.7499, 0.357], ["In", 0.752, 0.5036, 0.359], ["As", 0.1142, 0.125, 0.3114], ["As", 0.3858, 0.375, 0.3114], ["As", 0.1142, 0.625, 0.3114], ["As", 0.3858, 0.875, 0.3114], ["As", 0.6142, 0.125, 0.3114], ["As", 0.8858, 0.375, 0.3114], ["As", 0.6142, 0.625, 0.3114], ["As", 0.8858, 0.875, 0.3114], ["Al", 0.0, 0.0, 0.2669], ["In", 0.25, 0.25, 0.2669], ["Al", 0.0, 0.5, 0.2669], ["In", 0.25, 0.75, 0.2669], ["Al", 0.5, 0.0, 0.2669], ["In", 0.75, 0.25, 0.2669], ["Al", 0.5, 0.5, 0.2669], ["In", 0.75, 0.75, 0.2669], ["As", 0.1142, 0.375, 0.2224], ["As", 0.3858, 0.125, 0.2224], ["As", 0.1142, 0.875, 0.2224], ["As", 0.3858, 0.625, 0.2224], ["As", 0.6142, 0.375, 0.2224], ["As", 0.8858, 0.125, 0.2224], ["As", 0.6142, 0.875, 0.2224], ["As", 0.8858, 0.625, 0.2224], ["Al", 0.0, 0.25, 0.1779], ["In", 0.25, 0.0, 0.1779], ["Al", 0.0, 0.75, 0.1779], ["In", 0.25, 0.5, 0.1779], ["Al", 0.5, 0.25, 0.1779], ["In", 0.75, 0.0, 0.1779], ["Al", 0.5, 0.75, 0.1779], ["In", 0.75, 0.5, 0.1779], ["As", 0.1142, 0.125, 0.1335], ["As", 0.3858, 0.375, 0.1335], ["As", 0.1142, 0.625, 0.1335], ["As", 0.3858, 0.875, 0.1335], ["As", 0.6142, 0.125, 0.1335], ["As", 0.8858, 0.375, 0.1335], ["As", 0.6142, 0.625, 0.1335], ["As", 0.8858, 0.875, 0.1335], ["Al", 0.9991, 0.0011, 0.0878], ["In", 0.2521, 0.252, 0.0864], ["Al", 0.9979, 0.4989, 0.0888], ["In", 0.2448, 0.7559, 0.0906], ["Al", 0.5031, 0.9999, 0.0858], ["In", 0.7596, 0.2398, 0.0884], ["Al", 0.4937, 0.5003, 0.091], ["In", 0.7433, 0.7591, 0.0892], ["As", 0.1033, 0.3708, 0.0426], ["As", 0.3984, 0.1325, 0.0388], ["As", 0.1108, 0.8706, 0.0412], ["As", 0.369, 0.6192, 0.0476], ["As", 0.6079, 0.368, 0.0513], ["As", 0.9056, 0.1319, 0.0395], ["As", 0.6208, 0.8784, 0.0365], ["As", 0.8811, 0.6323, 0.0463], ["Al", 0.0266, 0.2613, 0.9796], ["In", 0.2527, 0.0035, 0.0018], ["Al", 0.9896, 0.7436, 0.996], ["In", 0.1962, 0.5377, 0.0035], ["Al", 0.5229, 0.2677, 0.9931], ["In", 0.8006, 0.9866, 0.9933], ["Al", 0.496, 0.7258, 0.004], ["In", 0.7132, 0.5242, 0.0131], ["O", 0.2769, 0.5351, 0.9456], ["Mg", 0.4492, 0.514, 0.9598], ["O", 0.298, 0.6818, 0.756], ["Mg", 0.5765, 0.3099, 0.6762], ["O", 0.8, 0.0338, 0.8184], ["O", 0.0584, 0.8202, 0.8197], ["O", 0.7231, 0.7478, 0.5039], ["Mg", 0.708, 0.112, 0.5221], ["O", 0.3826, 0.4761, 0.6183], ["Mg", 0.9668, 0.5017, 0.5295], ["O", 0.3712, 0.4005, 0.4667], ["Mg", 0.8919, 0.5015, 0.8607], ["O", 0.1667, 0.4672, 0.8033], ["O", 0.0573, 0.0745, 0.7959], ["O", 0.2225, 0.4428, 0.7124], ["Mg", 0.1117, 0.125, 0.9143], ["Mg", 0.8478, 0.712, 0.6402], ["O", 0.9225, 0.8469, 0.9647], ["Mg", 0.2115, 0.0601, 0.6049], ["O", 0.9845, 0.3526, 0.5635], ["Mg", 0.7758, 0.323, 0.9497], ["Mg", 0.4028, 0.2352, 0.8509], ["O", 0.7586, 0.7833, 0.5977], ["O", 0.9494, 0.0813, 0.7069], ["O", 0.5427, 0.5743, 0.7356], ["Mg", 0.1932, 0.1389, 0.8275], ["O", 0.3696, 0.1349, 0.4942], ["O", 0.5737, 0.6096, 0.9849], ["O", 0.6728, 0.838, 0.7676], ["Mg", 0.5184, 0.5549, 0.6323], ["Mg", 0.8997, 0.2056, 0.5906], ["Mg", 0.376, 0.4999, 0.871], ["Mg", 0.4041, 0.7078, 0.5132], ["O", 0.8357, 0.8282, 0.8558], ["Mg", 0.2107, 0.619, 0.5737], ["Mg", 0.6371, 0.0941, 0.8277], ["O", 0.484, 0.8059, 0.5552], ["Mg", 0.5076, 0.219, 0.5153], ["O", 0.6294, 0.0936, 0.4663], ["Mg", 0.9066, 0.5729, 0.7014], ["Mg", 0.4762, 0.8793, 0.6685], ["Mg", 0.6555, 0.5962, 0.9221], ["O", 0.0485, 0.0843, 0.4846], ["O", 0.9992, 0.0042, 0.8889], ["Mg", 0.2643, 0.0276, 0.6846], ["Mg", 0.9658, 0.7365, 0.7778], ["Mg", 0.1797, 0.6061, 0.7244], ["O", 0.357, 0.9785, 0.6327], ["Mg", 0.5623, 0.8897, 0.9458], ["O", 0.5568, 0.1008, 0.7775], ["Mg", 0.8643, 0.0952, 0.9065], ["O", 0.7526, 0.4893, 0.9539], ["O", 0.8677, 0.1729, 0.5308], ["O", 0.1767, 0.1731, 0.6876], ["Mg", 0.1183, 0.3324, 0.6841], ["O", 0.4878, 0.5751, 0.9051], ["Mg", 0.4058, 0.9655, 0.8354], ["Mg", 0.9813, 0.9397, 0.6118], ["O", 0.9115, 0.3893, 0.8169], ["Mg", 0.343, 0.962, 0.5001], ["O", 0.7425, 0.9978, 0.9329], ["Mg", 0.6066, 0.8736, 0.5188], ["Mg", 0.324, 0.8656, 0.7484], ["Mg", 0.0348, 0.1311, 0.6565], ["Mg", 0.681, 0.5529, 0.7033], ["Mg", 0.5666, 0.7163, 0.7677], ["O", 0.9851, 0.8875, 0.5549], ["O", 0.7492, 0.9566, 0.5387], ["O", 0.8182, 0.2161, 0.7669], ["Mg", 0.2217, 0.7949, 0.8509], ["Mg", 0.1509, 0.7848, 0.6431], ["O", 0.9392, 0.3708, 0.9611], ["Mg", 0.5137, 0.427, 0.7658], ["O", 0.1995, 0.9946, 0.9419], ["O", 0.6412, 0.2314, 0.9646], ["Mg", 0.0635, 0.8974, 0.9277], ["O", 0.5713, 0.9434, 0.8434], ["Mg", 0.2603, 0.5009, 0.6562], ["Mg", 0.8049, 0.8218, 0.9158], ["O", 0.4849, 0.3392, 0.5558], ["O", 0.1212, 0.9693, 0.6467], ["O", 0.8013, 0.513, 0.5409], ["Mg", 0.9455, 0.9577, 0.836], ["O", 0.8494, 0.0479, 0.6221], ["Mg", 0.8345, 0.8085, 0.5449], ["Mg", 0.0965, 0.1242, 0.7376], ["O", 0.5231, 0.5747, 0.4943], ["Mg", 0.9234, 0.0138, 0.5214], ["Mg", 0.2855, 0.3464, 0.9383], ["O", 0.1584, 0.2557, 0.953], ["Mg", 0.0033, 0.4775, 0.6084], ["O", 0.2366, 0.6625, 0.6722], ["O", 0.5743, 0.2098, 0.8662], ["O", 0.1816, 0.2952, 0.5052], ["Mg", 0.1252, 0.2911, 0.5904], ["O", 0.4924, 0.7108, 0.6511], ["Mg", 0.5862, 0.5304, 0.834], ["Mg", 0.0145, 0.2502, 0.5045], ["Mg", 0.2088, 0.351, 0.7629], ["Mg", 0.1546, 0.3887, 0.8557], ["O", 0.3082, 0.353, 0.8798], ["O", 0.9218, 0.875, 0.7485], ["O", 0.2824, 0.9011, 0.805], ["O", 0.4316, 0.4938, 0.8149], ["O", 0.0209, 0.6116, 0.7418], ["Mg", 0.1437, 0.6019, 0.9114], ["Mg", 0.4604, 0.4987, 0.5522], ["Mg", 0.0086, 0.5012, 0.7875], ["O", 0.6441, 0.3953, 0.8034], ["O", 0.2556, 0.9885, 0.551], ["O", 0.5177, 0.2928, 0.7307], ["O", 0.4007, 0.0196, 0.7202], ["Mg", 0.7872, 0.3826, 0.7769], ["O", 0.059, 0.6283, 0.9714], ["O", 0.038, 0.4717, 0.8923], ["O", 0.9498, 0.3999, 0.4808], ["Mg", 0.3466, 0.9894, 0.9122], ["Mg", 0.4193, 0.1648, 0.751], ["O", 0.2181, 0.7763, 0.5892], ["O", 0.5868, 0.9339, 0.6284], ["O", 0.318, 0.5705, 0.5338], ["Mg", 0.0193, 0.9141, 0.6995], ["O", 0.818, 0.4447, 0.7224], ["O", 0.2693, 0.6283, 0.8639], ["O", 0.1695, 0.9409, 0.7278], ["Mg", 0.9801, 0.7327, 0.8634], ["Mg", 0.7381, 0.5009, 0.5972], ["O", 0.6455, 0.7696, 0.9145], ["O", 0.0552, 0.585, 0.5675], ["Mg", 0.566, 0.9596, 0.7443], ["O", 0.0554, 0.1378, 0.5971], ["Mg", 0.9217, 0.5338, 0.9452], ["Mg", 0.5433, 0.7933, 0.8671], ["O", 0.8127, 0.2608, 0.894], ["O", 0.486, 0.9087, 0.4792], ["O", 0.3792, 0.8421, 0.8804], ["Mg", 0.7731, 0.8374, 0.7228], ["Mg", 0.4968, 0.0708, 0.6135], ["O", 0.9808, 0.8037, 0.6535], ["O", 0.7818, 0.6879, 0.6962], ["O", 0.4845, 0.0298, 0.9382], ["Mg", 0.5865, 0.7605, 0.6027], ["O", 0.7298, 0.2385, 0.6874], ["Mg", 0.6024, 0.1281, 0.9199], ["Mg", 0.8075, 0.3434, 0.534], ["O", 0.8975, 0.9132, 0.4689], ["Mg", 0.3667, 0.7039, 0.9148], ["Mg", 0.2922, 0.5822, 0.8032], ["Mg", 0.7162, 0.8874, 0.8198], ["O", 0.0823, 0.235, 0.8613], ["Mg", 0.3881, 0.3137, 0.604], ["Mg", 0.7248, 0.958, 0.5982], ["Mg", 0.7905, 0.0884, 0.6748], ["O", 0.3201, 0.0894, 0.864], ["O", 0.2611, 0.8039, 0.4984], ["O", 0.7628, 0.3246, 0.5961], ["Mg", 0.353, 0.8712, 0.5859], ["O", 0.6121, 0.6924, 0.8269], ["O", 0.6417, 0.46, 0.6554], ["Mg", 0.1285, 0.9255, 0.7837], ["O", 0.6746, 0.2815, 0.5045], ["O", 0.3006, 0.2267, 0.7911], ["O", 0.4276, 0.788, 0.9634], ["Mg", 0.6698, 0.5999, 0.5229], ["O", 0.5795, 0.1169, 0.5611], ["O", 0.968, 0.1578, 0.9463], ["Mg", 0.4124, 0.67, 0.706], ["O", 0.8718, 0.5359, 0.6391], ["O", 0.9574, 0.2892, 0.6621], ["O", 0.5077, 0.2284, 0.6328], ["O", 0.874, 0.6523, 0.9039], ["Mg", 0.6092, 0.266, 0.5869], ["O", 0.1146, 0.7641, 0.8991], ["O", 0.7183, 0.5086, 0.87], ["Mg", 0.9, 0.2662, 0.7179], ["Mg", 0.8022, 0.369, 0.6569], ["Mg", 0.6608, 0.1887, 0.7411], ["Mg", 0.2402, 0.4592, 0.4987], ["Mg", 0.8499, 0.0397, 0.7585], ["Mg", 0.1469, 0.8554, 0.5426], ["Mg", 0.6952, 0.3334, 0.8582], ["O", 0.1255, 0.5631, 0.4695], ["Mg", 0.9677, 0.2339, 0.8041], ["O", 0.052, 0.2867, 0.7503], ["Mg", 0.25, 0.1591, 0.5329], ["O", 0.5945, 0.5849, 0.5795], ["O", 0.4272, 0.3536, 0.9683], ["O", 0.9153, 0.6245, 0.8201], ["O", 0.1418, 0.4129, 0.631], ["O", 0.2709, 0.2118, 0.5876], ["Mg", 0.9771, 0.3091, 0.9034], ["O", 0.717, 0.0084, 0.7183], ["O", 0.4751, 0.8152, 0.7271], ["Mg", 0.7679, 0.6717, 0.8505]]}, "definitions": "The barrier for holes is the channel's valence edge less the insulator's, and that for electrons is the insulator's conduction edge less the channel's. By our own rule, the glass's valence edge passes over one filled level for every 20 anions, which in oxides usually puts it 0.2 to 0.7 eV under the highest, and with nitrogen can put it further. Its conduction edge passes over up to as many empty levels that are spread over fewer than ten atoms.", "run_times": ["r²SCAN and HSE06 on the channel's crystal in our DFT code (8 atoms): 322 s on 16 vCPUs (Intel Xeon).", "melt, quench and vibrations of the glass with PET-MAD, 6 runs (132 atoms): 2,167 to 2,276 s each on 4 vCPUs (AMD EPYC).", "r²SCAN relaxation of the glass in our DFT code, 6 runs (132 atoms): 111 to 925 s each on 16 vCPUs (AMD EPYC, Intel Xeon).", "levels of the glass in our DFT code, once with HSE06 and twice with dielectric-dependent PBE0, 6 runs (132 atoms): 323 to 548 s each on 16 vCPUs (AMD EPYC).", "melt and quench of the insulator on the channel with PET-MAD, 10 runs (282 atoms): 915 to 1,533 s each on 16 vCPUs (AMD EPYC, Intel Xeon).", "r²SCAN relaxation of the stack in our DFT code, 10 runs (282 atoms): 214 to 809 s each on 16 vCPUs (AMD EPYC, Intel Xeon)."]}